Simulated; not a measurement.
{"formula": "Sr2CaZnN", "space_group": "P4/mmm", "property": "electric field gradients and quadrupole couplings", "method": {"name": "r²SCAN+rVV10", "program": "dft", "known_error": "In our tests on 74 crystals, none a known magnet or with a U, 83 quadrupole couplings lay typically 10% from the measured ones, but small ones can be far off, and in four salts with nearly degenerate d orbitals Fe's Mössbauer splittings were mostly 1.6 to 3 times too large."}, "notes": ["The gradients are for atoms at rest. Vzz is the tensor's principal value of largest size. A coupling is the size of eQVzz/h, for the isotope's tabulated quadrupole moment Q (Stone, IAEA, INDC(NDS)-0833, 2021).", "The gradients are those of the magnetic state, whose order, uneven filling of the orbitals or slight distortion can give a site a gradient or an asymmetry that the structure's symmetry forbids. Where it makes a site's atoms differ, the largest is given. An NQR line leaves out the hyperfine field of that order, which would split it."], "caution": "Some of these results are doubtful; see the notes after them.", "values": {"sites": {"Sr": {"Vzz_1e21_V_per_m2": -18.5, "asymmetry": 0.03, "isotope": "87Sr", "quadrupole_coupling_size_MHz": 136, "highest_NQR_line_MHz": 22.7}, "Ca": {"Vzz_1e21_V_per_m2": -11.4, "asymmetry": 0.0, "isotope": "43Ca", "quadrupole_coupling_size_MHz": 11.2, "highest_NQR_line_MHz": 2.4}, "Zn": {"Vzz_1e21_V_per_m2": 0.43, "asymmetry": 0.0, "isotope": "67Zn", "quadrupole_coupling_size_MHz": 1.26, "highest_NQR_line_MHz": 0.377}, "N": {"Vzz_1e21_V_per_m2": -0.14, "asymmetry": 0.0, "Vzz_axis": "along c (towards a neighbouring Ca)", "isotope": "14N", "quadrupole_coupling_size_MHz": 0.07, "highest_NQR_line_MHz": 0.053}}}, "structure": {"cell": {"a": 5.242, "c": 4.817}, "sites": [["Sr", "2e", 0, 0.5, 0.5], ["Ca", "1a", 0, 0, 0], ["Zn", "1c", 0.5, 0.5, 0], ["N", "1b", 0, 0, 0.5]], "relaxed_in": "r²SCAN+rVV10", "starting_structure": "a calculated one from the Alexandria database"}, "ground_state": {"method": "r²SCAN+rVV10", "program": "dft", "energy_above_hull_meV_per_atom": 79, "magnetic_order": "antiferromagnetic"}, "notes_on_the_results": {"notes": ["By Löwdin's projections, N's p orbital along the axis of Vzz holds 1.43 electrons, and the two across it 1.43 each on average. These counts move charge from anions to cations, so they compare only between sites with like neighbours, and to about 0.03 electron. In our tests an imbalance of under 0.2 electron followed the gradient poorly.", "At Sr, Ca and Zn, a coarser mesh of k-points may change the gradient by up to a quarter, or by 0.04 × 10²¹ V/m² where it is small.", "The remaining notes are on the crystal's structure and ground state.", "Only some starts reach its moments, and DFT often gives such a metal moments that the real one lacks, so this one's may not be real."]}, "run_times": {"this_property": ["r²SCAN+rVV10 single point with electric field gradients, 2 runs (10 atoms, spin-polarised): 38 s (648 k-points) and 63 s (1,536 k-points) on 16 vCPUs (Intel Xeon).", "r²SCAN+rVV10 single point (10 atoms, 384 k-points, spin-polarised): 43 s on 16 vCPUs (Intel Xeon).", "Together these used 38 vCPU-minutes."]}}